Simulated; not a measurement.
{"series": "Loss of X from TiClX3 as a radical, in the gas", "what_changes": "the ligand X", "about": "These values are gathered from the members' own records, and the series may have further members that aren't given here. A pair of members is compared in the methods that have both. The methods disagree on it if two put it in opposite orders, each by more than any stated margin, and it's otherwise too close to tell if one is within that margin. Signs are counted likewise. A percentage is null where the mean size is within the margin. Agreement between methods doesn't show that they're right.", "quantities": [{"quantity": "the reaction's enthalpy at 298 K, in kJ/mol", "methods_and_checks": ["Single points, in Gaussian bases, on PBE0-D3(BJ) structures, with shared vibrational and spin–orbit terms. CCSD(T) is in a triple-zeta basis, with MP2's correction to quadruple zeta. A member may never have been made. The check that follows covers only the members that are marked as within it. On 30 measured transition metals' bond enthalpies (nearly all to F, Cl or methyl, and none of them to Zr or Hf), ωB97M-V is off by a mean of 18 kJ/mol (4.8%), and passes the marks that were set beforehand."], "members": [{"member": "TiF3Cl (X = F)", "note": "It's within the check.", "ωB97M-V": 528.0, "PBE0-D3(BJ)": 531.2, "r²SCAN-D4": 573.8, "ωB97M(2)": 541.7, "CCSD(T)": 541.1}, {"member": "TiCl(NH2)3 (X = NH2, amido)", "ωB97M-V": 336.1, "PBE0-D3(BJ)": 339.0, "r²SCAN-D4": 355.0, "ωB97M(2)": 355.0, "CCSD(T)": 358.0}, {"member": "TiCl(NMe2)3 (X = NMe2, dimethylamido)", "note": "ωB97M-V's reaction energy is 39 kJ/mol below CCSD(T)'s 364 (both electronic), so the main value is unsure.", "ωB97M-V": 313.9, "PBE0-D3(BJ)": 315.6, "r²SCAN-D4": 329.0, "ωB97M(2)": 345.9, "CCSD(T)": 352.8}, {"member": "TiCl(OH)3 (X = OH, hydroxo)", "ωB97M-V": 417.8, "PBE0-D3(BJ)": 422.2, "r²SCAN-D4": 451.8, "ωB97M(2)": 434.6, "CCSD(T)": 436.2}, {"member": "TiCl(OMe)3 (X = OMe, methoxo)", "note": "ωB97M-V's reaction energy is 31 kJ/mol below CCSD(T)'s 415 (both electronic), so the main value is unsure.", "ωB97M-V": 369.7, "PBE0-D3(BJ)": 371.7, "r²SCAN-D4": 395.9, "ωB97M(2)": 394.4, "CCSD(T)": 400.7}, {"member": "TiCl(OiPr)3 (X = OiPr, isopropoxo)", "note": "ωB97M-V's reaction energy is 32 kJ/mol below CCSD(T)'s 430 (both electronic), so the main value is unsure.", "ωB97M-V": 387.1, "PBE0-D3(BJ)": 387.9, "r²SCAN-D4": 410.1, "ωB97M(2)": 411.5, "CCSD(T)": 419.3}], "agreement": {"margin": 4.0, "all methods": {"on_each_member's_sign": {"agree": 6, "disagree": 0}, "on_each_pair's_order": {"agree": 15, "disagree": 0}}, "PBE0-D3(BJ) against ωB97M-V": {"on_each_member's_sign": {"agree": 6, "disagree": 0}, "on_each_pair's_order": {"agree": 15, "disagree": 0}, "mean_difference": 2.5, "mean_absolute_difference_as_percent_of_the_mean_size": 0.6, "mean_absolute_difference_in_changes_between_members_as_percent_of_their_mean_size": 1.8}, "r²SCAN-D4 against ωB97M-V": {"on_each_member's_sign": {"agree": 6, "disagree": 0}, "on_each_pair's_order": {"agree": 15, "disagree": 0}, "mean_difference": 27.2, "mean_absolute_difference_as_percent_of_the_mean_size": 6.9, "mean_absolute_difference_in_changes_between_members_as_percent_of_their_mean_size": 15.2}, "ωB97M(2) against ωB97M-V": {"on_each_member's_sign": {"agree": 6, "disagree": 0}, "on_each_pair's_order": {"agree": 15, "disagree": 0}, "mean_difference": 21.8, "mean_absolute_difference_as_percent_of_the_mean_size": 5.5, "mean_absolute_difference_in_changes_between_members_as_percent_of_their_mean_size": 9.1}, "CCSD(T) against ωB97M-V": {"on_each_member's_sign": {"agree": 6, "disagree": 0}, "on_each_pair's_order": {"agree": 15, "disagree": 0}, "mean_difference": 25.9, "mean_absolute_difference_as_percent_of_the_mean_size": 6.6, "mean_absolute_difference_in_changes_between_members_as_percent_of_their_mean_size": 13.5}}}, {"quantity": "the length of the bond that breaks, in Å", "methods_and_checks": ["Relaxed in PBE0-D3(BJ), in the DFT code. On 33 measured gas-phase bond lengths, PBE0-D3(BJ) is off by a mean of 0.009 Å (0.5%), and passes the marks that were set beforehand."], "members": [{"member": "TiF3Cl (X = F)", "PBE0-D3(BJ)": 1.737}, {"member": "TiCl(NH2)3 (X = NH2, amido)", "PBE0-D3(BJ)": 1.872}, {"member": "TiCl(NMe2)3 (X = NMe2, dimethylamido)", "PBE0-D3(BJ)": 1.872}, {"member": "TiCl(OH)3 (X = OH, hydroxo)", "PBE0-D3(BJ)": 1.782}, {"member": "TiCl(OMe)3 (X = OMe, methoxo)", "PBE0-D3(BJ)": 1.768}, {"member": "TiCl(OiPr)3 (X = OiPr, isopropoxo)", "PBE0-D3(BJ)": 1.771}]}]}